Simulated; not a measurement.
{"material": "amorphous Si₈Se₇₈Te₁₄", "nominal_atomic_percent": {"Se": 78.0, "Si": 8.0, "Te": 14.0}, "how_its_cells_were_made": "A learned potential (a NEP) cooled 6 melts of about 100 atoms (starting temperature 1200 K) at 0.7 K/ps, under 0.3 GPa, and another, PET-MAD, annealed them. VASP, in r²SCAN+rVV10 without spin, then relaxed each glass's atoms and volume at 0 K. The melts were cooled under a load, which was chosen to bring six trial glasses near their measured densities. So fast a quench leaves more disorder than a real glass has, and the composition may really crystallise or unmix.", "cell": "Number 2 of 6. One cell's values scatter about the glass's.", "atoms_in_the_cell": {"Se": 78, "Si": 8, "Te": 14}, "structure": {"method": "A learned potential's quench, last relaxed in r²SCAN+rVV10 by our DFT code.", "cubic_cell_side_angstrom": 14.609, "positions_angstrom": {"Se": [[1.64, 0.08, 14.38], [0.31, 0.78, 7.05], [12.04, 7.39, 9.35], [7.91, 9.76, 1.01], [8.63, 10.76, 10.09], [0.07, 9.62, 2.09], [3.17, 10.52, 11.19], [6.22, 13.04, 0.61], [3.78, 2.4, 5.39], [10.39, 4.46, 11.17], [12.24, 14.07, 14.56], [7.17, 3.45, 3.98], [4.3, 2.38, 9.14], [9.16, 12.11, 6.44], [13.1, 4.46, 3.03], [8.49, 6.16, 2.18], [2.43, 11.51, 7.18], [2.16, 4.04, 1.85], [0.28, 4.59, 9.99], [5.03, 5.52, 7.24], [10.35, 0.52, 8.16], [7.93, 1.61, 10.78], [5.84, 13.12, 10.09], [3.58, 8.26, 3.74], [7.24, 10.28, 13.4], [12.76, 0.92, 3.97], [7.23, 2.68, 7.3], [2.14, 6.0, 13.51], [10.64, 13.95, 6.18], [1.49, 2.04, 2.99], [11.97, 9.38, 5.36], [9.66, 1.81, 14.1], [6.12, 10.05, 6.01], [3.58, 13.68, 7.25], [8.58, 5.94, 6.06], [0.09, 3.16, 6.26], [14.32, 14.39, 1.09], [5.78, 13.25, 7.67], [0.13, 14.43, 4.82], [0.8, 9.06, 13.54], [11.25, 7.53, 2.18], [13.63, 4.86, 11.94], [4.68, 1.66, 1.86], [3.31, 12.74, 2.64], [6.7, 4.85, 10.58], [6.29, 14.35, 4.3], [10.62, 11.2, 12.68], [3.13, 5.77, 8.7], [3.94, 9.64, 0.66], [0.8, 10.66, 4.04], [4.61, 3.45, 13.77], [12.26, 5.8, 6.55], [6.15, 6.86, 14.08], [12.45, 10.4, 11.46], [8.13, 13.05, 10.47], [0.41, 7.83, 6.88], [2.48, 7.93, 8.04], [1.34, 13.4, 10.41], [1.15, 5.83, 3.0], [11.64, 8.03, 14.54], [7.78, 7.88, 8.93], [2.49, 6.44, 4.82], [8.11, 3.6, 13.96], [12.68, 8.03, 11.55], [9.67, 7.27, 13.39], [0.44, 4.43, 13.79], [11.56, 11.77, 0.19], [11.18, 3.19, 2.46], [9.77, 4.51, 8.83], [3.68, 4.85, 12.15], [13.49, 8.94, 8.29], [10.58, 5.78, 4.89], [14.28, 13.05, 11.98], [4.32, 1.23, 12.8], [12.86, 1.61, 10.85], [9.07, 8.1, 7.06], [4.56, 8.62, 11.54], [1.08, 9.44, 11.25]], "Si": [[6.52, 2.85, 9.48], [8.33, 3.69, 11.7], [8.12, 7.55, 0.41], [14.18, 2.7, 4.06], [5.51, 1.89, 3.97], [5.02, 3.23, 7.11], [5.16, 14.09, 2.32], [5.33, 9.03, 13.67]], "Te": [[11.75, 3.51, 7.56], [0.27, 12.46, 8.17], [12.02, 14.03, 9.92], [11.83, 2.97, 14.58], [10.42, 10.88, 8.29], [6.06, 5.16, 2.35], [5.59, 9.3, 8.33], [6.52, 0.15, 13.28], [10.34, 9.61, 3.42], [2.99, 12.34, 0.09], [0.69, 2.0, 10.06], [5.99, 8.02, 4.4], [13.28, 11.61, 5.12], [0.12, 11.33, 14.56]]}}, "density": {"method": "The volume that VASP's r²SCAN+rVV10 gave after the learned potential's quench.", "known_error": "It was about 4% under the measured density in 32 chalcogenide glasses and films.", "g_per_cm3": 4.35}, "thermal_conductivity": {"method": "Calculated by the harmonic theory of Allen and Feldman, in r²SCAN+rVV10 without spin, by our plane-wave PAW DFT code. That relaxed the cell's atoms again at its volume, to 0.003 eV/Å, and found its force constants by perturbation theory, at 300 eV and Γ. They were interpolated to 4×4×4 wavevectors, with the long-ranged forces of the Born charges. A mode's diffusivity sums its couplings to the others by the heat flux, and we gave that sum's delta function a Gaussian's standard deviation of 0.34 meV, which is four spacings of the lower half of the modes. The modes have Bose–Einstein statistics, and the structure is frozen at every temperature. Anharmonicity, the long free paths of sound waves, any electrons' heat and a film's interfaces are left out.", "known_error": "It usually reads low, and it failed its check on changes. For about 35 chalcogenide glasses and films at room temperature, it gave a median of about 0.75 of the measured value, and 0.6 to 1.15 for eight in ten. Most bulk selenides read about 0.7, as did Ge₂Sb₂Te₅, the best-measured film, while one laboratory's films and two Te-rich glasses mostly read high. It followed the changes among bulk Ge–Ga–Se glasses, but among like tellurides it did worse than assuming none. Other temperatures are unchecked, and many such glasses soften or crystallise below 600 K.", "at_300_k_w_per_m_k": 0.138, "along_x_y_and_z_at_300_k_w_per_m_k": [0.143, 0.125, 0.145], "by_temperature_w_per_m_k": {"100 K": 0.128, "150 K": 0.133, "200 K": 0.136, "250 K": 0.137, "300 K": 0.138, "400 K": 0.138, "500 K": 0.139, "600 K": 0.139}}, "dielectric_response": {"method": "Perturbation theory in r²SCAN+rVV10 by our DFT code, on one shifted k-point, with the ions' part from the harmonic modes at Γ. One soft mode can dominate that part in a cell.", "known_error": "These weren't checked against measurements, and defect levels in a quenched cell's gap can inflate them. In 99 chalcogenide cells the electronic constant was a median 6% above that of a method in VASP, and the static one 9%.", "electronic_dielectric_constant": 8.36, "static_dielectric_constant": 13.1, "mean_born_charges_e": {"Se": -0.46, "Si": 2.46, "Te": 1.18}}, "run_times": ["r²SCAN+rVV10 relaxation, perturbation theory with a field and Allen–Feldman sums in our DFT code (100 atoms): 1,148 s on 16 vCPUs (AMD EPYC)."]}